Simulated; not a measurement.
{"formula": "Ag3SnAs7", "space_group": "P2_1/m", "property": "Mössbauer parameters", "of": {"nucleus": "119Sn"}, "method": {"name": "r²SCAN", "program": "dft", "known_error": "In our tests its isomer shifts missed 27 measured ones by 0.12 mm/s on average, and its splittings were typically a quarter off, and too large for tin(II)."}, "notes": ["The parameters are for atoms at rest. Velocities are for the γ ray of 23.87 keV. The splitting has the sign of eQVzz, for the excited level's tabulated quadrupole moment Q of −132 mb (Stone, IAEA, INDC(NDS)-0833, 2021).", "The isomer shift is against CaSnO₃ or SnO₂, from the density at the nucleus by a straight line that is fitted to the measured shifts of 27 sites. How well it ranks similar crystals hasn't been tested.", "Spin–orbit coupling is left out, which can move the gradients at and beside Sn. In our tests it moved some heavy elements' by next to nothing, and Bi's in Bi₂Se₃ by over half."], "caution": "The crystal's structure or ground state is in some doubt; see the notes after the results.", "structure": {"cell": {"a": 6.731, "b": 11.744, "c": 6.804, "beta": 107.21}, "sites": [["Ag", "2e", 0.0484, 0.25, 0.3018], ["Ag", "4f", 0.3121, 0.6202, 0.6968], ["Sn", "2e", 0.6925, 0.25, 0.9499], ["As", "2e", 0.2888, 0.25, 0.7031], ["As", "4f", 0.1766, 0.0738, 0.8308], ["As", "4f", 0.2011, 0.5951, 0.2969], ["As", "4f", 0.2844, 0.0949, 0.2033]], "relaxed_in": "r²SCAN", "starting_structure": "a guess, made by putting other elements into another crystal's structure, and relaxing or resizing it with learned potentials"}, "values": {"sites": {"Sn": {"isomer_shift_mm_per_s": 2.03, "quadrupole_splitting_mm_per_s": 0.92, "Vzz_1e21_V_per_m2": -10.8, "asymmetry": 0.43, "Vzz_axis": "at 51° to its shortest bond (to As)"}}}, "ground_state": {"method": "r²SCAN", "program": "dft", "energy_above_hull_meV_per_atom": 0, "magnetic_order": "none"}, "notes_on_the_results": {"notes": ["By Löwdin's projections, Sn's valence shell holds 1.50 s and 2.51 p electrons, of which the p orbital along the axis of Vzz holds 0.97 electrons, and the two across it 0.77 each on average. These counts move charge from anions to cations, so they compare only between sites with like neighbours, and to about 0.03 electron. In our tests such counts followed large changes of a gradient, but not always those of about 10%. In a few test crystals an s electron was worth about +3.6 mm/s of shift, and a p electron −0.4.", "The remaining notes are on the crystal's structure and ground state.", "In r²SCAN, a gap as narrow as this crystal's is often half the real one, or less."]}, "run_times": {"this_property": ["r²SCAN single point with electric field gradients (22 atoms, 90 k-points): 18 s on 16 vCPUs (AMD EPYC).", "r²SCAN single point (22 atoms, 90 k-points): 53 s on 16 vCPUs (Intel Xeon).", "Together these used 19 vCPU-minutes."]}}